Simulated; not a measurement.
{"property": "XPS core-level shifts at a defect", "host": "silicon", "formula": "Si", "space_group": "Fd-3m", "defect": "B on a site of Si next to an interstitial C", "symbol": "B_Si–C_i(-1)", "charge": -1, "series": ["Core-level shifts of C in silicon", "Core-level shifts of the host's atoms around a guest on a site of Si next to an interstitial C in silicon"], "method": "Every value is calculated by DFT, and not measured, in the plane-wave PAW program VASP 6.6.1. The cell has 216 sites, on a lattice from r²SCAN in our DFT code, with one mean-value k-point, a cutoff of 410 eV and the PAW files B_GW, C and Si_GW. The start is the lowest state of this charge in an earlier search of many sites, shapes and spins, in r²SCAN and HSE06. Its relaxation is in the meta-GGA r²SCAN, as a closed shell. That state's bonds, charges and core levels are used to choose at most three atoms, within 5.5 Å of the defect. On that structure, r²SCAN, the screened hybrid HSE06 and the GGA PBEsol give each one's binding energy as the difference of two total energies (ΔSCF), without and with a whole core hole. Its electron leaves the cell, the valence electrons relax, and the atoms and the other core electrons are held. The hole has no spin, and there is no spin–orbit coupling. Such an energy holds a constant of the PAW file, so only its shift is given, from a reference in the same supercell. Our own code aligns each cell with the perfect one by its far atoms' core levels, and takes out the potential of a charged defect's images, as Kumagai and Oba's point charges (Phys. Rev. B 89, 195205) in the crystal's calculated static permittivity. The warm-ups start from neutral atoms' density, which in a charged cell draws a harmless warning from VASP's mixer (BRMIX).", "definitions": "A positive shift is to a higher binding energy. It's that between two peaks of one sample, with one Fermi level, in the limit of few defects. A defect that moves the Fermi level also moves all the peaks together, which isn't counted. A charged defect's own potential is counted, with no screening by free carriers or by a nearby defect of the other sign. The initial-state part is from the Kohn–Sham core level in the ground state, and the screening part is the rest, which is negative where the electrons screen the hole better than at the reference. The final state is the one that an SCF with a closed shell reached, and there are no satellites, widths or intensities. Few atoms lie beside a dilute defect, so a shift doesn't show that its peak could be seen. A small v is a vacancy.", "lab_check": "This method missed its lab check, whose mark was a mean miss of 25%. On 36 shifts of a host's atom with one or two known bonds changed, r²SCAN's mean miss was 0.63 eV, or 56% of the measured shifts' mean size (59% in HSE06 and 52% in PBEsol). Of the 34 that were measured at 0.3 eV or more, it gave 33 the right sign and 1 almost no shift, but it gave the smaller shift of Si–H in silicon the wrong sign. All are lines of O, C, Si, Ge or As, so no metal's line was checked, and none was measured at a lone defect in a bulk crystal. They are of the same bond at a surface, at an interface or in a film, where its strain, screening and charge differ. Our shift was too large in 13 of the 14 where our defect was charged (mostly O–H), and too small in 15 of the 22 where it was neutral. On 6 shifts between two forms of a guest, mostly in heavily doped or implanted samples, r²SCAN's mean miss was 2.55 eV (89%), with every sign right. Most of that miss is from two shifts in SiO₂ between forms of opposite charge, which it made about 2.5 times too large.", "known_error": "In our tests in r²SCAN, a cell about twice as large moved 35 shifts at 16 charged defects by a mean 0.02 eV (1.5% of their mean size) and at most 0.08, and 12 shifts at 6 neutral ones by a mean 0.04 eV (6%) and at most 0.15, at a deep defect in silicon. A cutoff of 600 eV with harder PAW files for the light elements moved 20 shifts by a mean 0.01 eV (0.7%). Like atoms' core levels in the perfect cells differ by up to 0.04 eV, and mostly by under 0.01, so a shift of under 0.1 eV means little. Searching 61 defects again, with three times the random moves, found a lower state at 7 of their 183 stable charges (4%).", "notes": ["With one k-point, atoms that should be alike beside a deep defect in silicon can differ in their places and shifts, and the most shifted of them is the one given. ", "In our test on one pair of gas molecules, the frozen core of this PAW file for B made the B 1s shift 7% larger than all-electron ΔSCF's in PySCF.", "In our tests on a few gas molecules, the frozen core of this PAW file for Si made Si 2p shifts about 10% larger than all-electron ΔSCF's in PySCF with bonds to F or Cl, and about 20% with bonds to O."], "lines": [{"line": "B 1s", "atom": "B1", "which": "the defect's own B", "neighbours_in_r²SCAN": "1 C at 1.48 Å and 2 Si at 2.03 to 2.05 Å", "against": "the line of B_Si(-1) in the same crystal", "no_value": {"r²SCAN": "With the core hole, a level was partly filled."}}, {"line": "C 1s", "atom": "C2", "which": "the defect's own C", "neighbours_in_r²SCAN": "1 B at 1.48 Å and 2 Si at 1.83 Å", "against": "the line of C_Si(0) in the same crystal", "shift_eV": {"r²SCAN": -2.76, "HSE06": -2.96, "PBEsol": -2.51}, "agreement_between_methods": "The three methods agree on the sign. They span 0.45 eV, or 16% of their mean size.", "parts_in_r²SCAN_eV": {"initial_state": -2.54, "screening": -0.22}, "alignment_and_images_included_in_r²SCAN_eV": -0.19, "reference_sites_in_r²SCAN": [{"neighbours": "4 Si at 2.01 to 2.02 Å"}]}, {"line": "Si 2p", "atom": "Si5", "which": "the Si whose bonds the defect changes most, or one of several such, which is on or near a site of its own, 2.0 Å from the nearest part of the defect", "neighbours_in_r²SCAN": "1 B at 2.03 Å and 3 Si at 2.34 to 2.39 Å", "against": "the line of Si in the perfect crystal", "shift_eV": {"r²SCAN": -0.55, "HSE06": -0.59, "PBEsol": -0.5}, "agreement_between_methods": "The three methods agree on the sign. They span 0.09 eV, or 16% of their mean size.", "parts_in_r²SCAN_eV": {"initial_state": -0.55, "screening": 0.0}, "alignment_and_images_included_in_r²SCAN_eV": -0.21, "reference_sites_in_r²SCAN": [{"neighbours": "4 Si at 2.36 Å"}]}], "structure_in_r²SCAN": {"shape": "One B lies 0.61 Å from a 4-fold site of Si, with 1 C at 1.48 Å and 2 Si at 2.03 to 2.05 Å. One C lies 0.86 Å from a 4-fold site of Si, with 1 B at 1.48 Å and 2 Si at 1.83 Å. Those two atoms are 1.48 Å apart.", "largest_force_eV_per_Å": 0.01, "triplet_above_the_closed_shell_at_this_structure_and_k_point_eV": 0.23, "nearest_and_most_shifted_atoms": {"columns": "atom, x, y and z (Å from the defect's middle), and initial-state shift (eV; B 1s, C 1s and Si 2p) from its own site in the perfect crystal, or for one of the defect's own atoms from its reference", "rows": ["B1 -0.738 -0.021 0.023 +0.44", "C2 0.738 0.022 -0.023 -2.54", "Si3 1.389 -1.206 -1.207 -0.12", "Si4 1.389 1.205 1.206 -0.12", "Si5 -1.620 -1.312 1.315 -0.55", "Si6 -1.623 1.281 -1.282 -0.51", "Si7 2.661 2.739 -0.004 -0.41", "Si8 2.662 0.004 -2.740 -0.41", "Si9 2.650 -2.748 0.015 -0.40", "Si10 2.650 -0.017 2.748 -0.40", "Si11 -2.923 -2.748 0.005 -0.30", "Si12 -2.925 -0.005 2.750 -0.31", "Si13 -2.925 2.730 0.011 -0.32", "Si14 -2.925 -0.012 -2.730 -0.32", "Si15 -0.084 2.572 2.586 -0.11", "Si16 -0.083 -2.587 -2.574 -0.11"]}, "references": {"B_Si(-1)": "One B lies on a 4-fold site of Si, with 4 Si at 2.08 to 2.09 Å.", "C_Si(0)": "One C lies on a 4-fold site of Si, with 4 Si at 2.01 to 2.02 Å."}, "primitive_cell_Å": ["0.0000 2.7221 -2.7221", "-2.7221 -2.7221 0.0000", "0.0000 2.7221 2.7221"], "supercell_matrix": [[-3, -6, -3], [-3, 0, 3], [-3, 0, -3]], "nearest_image_Å": 16.3}, "run_times": ["r²SCAN relaxation in VASP, with core levels and a triplet's single point, 2 runs (216 to 217 atoms): 968 to 1,047 s each on 16 vCPUs (Intel Xeon).", "r²SCAN relaxation of the perfect cell in VASP, with core levels and Bader charges (216 atoms): 645 s on 16 vCPUs (AMD EPYC).", "r²SCAN relaxation in VASP, with core levels, a triplet's single point and Bader charges (216 atoms): 1,351 s on 16 vCPUs (AMD EPYC).", "r²SCAN single point in VASP, and its Bader charges in critic2 (216 atoms): 600 s on 16 vCPUs (AMD EPYC).", "r²SCAN single points without a core hole and with each, in VASP, from a semilocal warm-up, 4 runs (216 to 217 atoms): 972 to 1,869 s each on 16 vCPUs (AMD EPYC).", "HSE06 single point without a core hole, in VASP, from a semilocal warm-up, 3 runs (216 to 217 atoms): 1,360 to 1,876 s each on 16 vCPUs (AMD EPYC).", "HSE06 single point with a core hole, in VASP, from a semilocal warm-up, 4 runs (216 to 217 atoms): 1,426 to 2,372 s each on 16 vCPUs (AMD EPYC).", "PBEsol single points without a core hole and with each, in VASP, from a semilocal warm-up, 3 runs (216 to 217 atoms): 415 to 845 s each on 16 vCPUs (AMD EPYC).", "PBEsol single point without a core hole, in VASP, from a semilocal warm-up (216 atoms): 205 s on 16 vCPUs (AMD EPYC)."]}